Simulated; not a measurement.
{"formula": "SrCaGaGeN", "space_group": "P2_1/m", "property": "phonon spectrum", "method": {"name": "harmonic phonons by finite displacements in r²SCAN", "program": "The DFT code for the forces and phonopy 4.13 for the interpolation, with our own scripts for the force constants and sums", "known_error": "In our tests of r²SCAN on insulators without moments, the highest optical frequency at Γ, without any longitudinal shift, was typically 1.3% from the measured one (91 crystals) and the entropy at 298 K 1.2% (62), with nine in ten within about 6 and 4%, but one soft polar mode was 30% too low."}, "notes": ["The force constants are from frozen waves at 8 distinct wavevectors, on a superlattice that is at least 7 Å across.", "On a superlattice under 10 Å across the displacements may be off by 5% or more, since it has few of the long waves on which they rest.", "The sums over the modes are given whether or not the crystal survives to each temperature, and leave out anharmonicity and thermal expansion.", "An instability between the calculated wavevectors could be missed, as could a weak one to a uniform strain.", "The Debye temperature is that of a Debye spectrum with the same mean frequency, and can lie far from the usual one, which rests on the sound waves.", "The dispersion's lines are in the reciprocal axes of the conventional cell, and run from Γ up to the wave that doubles the primitive cell. A point with * is interpolated, which is least sure for the lowest branches, and can make a real mode imaginary. On a superlattice under 10 Å across, a low mode with * can be off by half or more, as one was in our test of HfVGe. Without the LO–TO splitting, its longitudinal modes may be too low at ζ = 0, and any interpolated point is less sure.", "Wavevectors q are in the reciprocal axes of the conventional cell."], "caution": "Some of these results are doubtful; see the notes after them.", "structure": {"cell": {"a": 6.769, "b": 3.995, "c": 8.494, "beta": 108.36}, "sites": [["Sr", "2e", 0.1914, 0.25, 0.3765], ["Ca", "2e", 0.1876, 0.25, 0.9669], ["Ga", "2e", 0.5345, 0.25, 0.7734], ["Ge", "2e", 0.6795, 0.25, 0.2882], ["N", "2e", 0.8276, 0.25, 0.8421]], "relaxed_in": "r²SCAN", "starting_structure": "a calculated one from the Open Quantum Materials Database"}, "values": {"has_imaginary_modes": false, "highest_frequency_cm-1": 669, "optical_frequencies_at_gamma_cm-1": [69, 79, 94, 100, 101, 106, 121, 121, 123, 138, 141, 150, 172, 177, 186, 203, 234, 248, 251, 261, 268, 276, 277, 300, 311, 617, 654], "frequencies_at_zone_boundary_cm-1": {"q = (1/2, 0, 1/2)": [48, 53, 70, 77, 88, 94, 96, 105, 112, 115, 118, 132, 133, 144, 147, 171, 175, 202, 205, 241, 248, 250, 261, 267, 274, 276, 300, 306, 660, 669], "q = (0, 0, 1/2)": [49, 50, 55, 57, 80, 85, 100, 103, 108, 109, 117, 137, 141, 149, 150, 172, 174, 185, 197, 235, 248, 250, 265, 268, 272, 278, 319, 345, 624, 654], "q = (1/2, 0, 0)": [62, 63, 69, 71, 72, 92, 100, 106, 107, 115, 118, 128, 133, 143, 144, 175, 175, 202, 204, 242, 248, 249, 262, 268, 270, 274, 296, 307, 663, 669], "q = (1/2, 1/2, 1/2)": [76, 76, 88, 88, 104, 104, 112, 112, 121, 121, 131, 131, 154, 154, 162, 162, 185, 185, 223, 223, 244, 244, 269, 269, 276, 276, 338, 338, 625, 625], "q = (1/2, 1/2, 0)": [78, 78, 88, 88, 101, 101, 112, 112, 120, 120, 141, 141, 146, 146, 163, 163, 184, 184, 223, 223, 245, 245, 265, 265, 279, 279, 338, 338, 625, 625], "q = (0, 1/2, 0)": [83, 83, 99, 99, 106, 106, 108, 108, 121, 121, 131, 131, 146, 146, 169, 169, 185, 185, 212, 212, 246, 246, 263, 263, 277, 277, 351, 351, 632, 632], "q = (0, 1/2, 1/2)": [84, 84, 95, 95, 102, 102, 113, 113, 121, 121, 135, 135, 142, 142, 169, 169, 186, 186, 213, 213, 244, 244, 263, 263, 277, 277, 354, 354, 632, 632]}, "dispersion_cm-1": {"(ζ, 0, 0)": {"ζ = 0": [0, 0, 0, 69, 79, 94, 100, 101, 105, 121, 121, 123, 138, 141, 150, 172, 177, 186, 203, 234, 248, 251, 261, 268, 276, 277, 300, 311, 617, 654], "ζ = 1/4*": [37, 38, 65, 75, 78, 88, 94, 100, 106, 113, 122, 126, 136, 142, 150, 174, 176, 195, 204, 239, 248, 250, 263, 265, 274, 276, 303, 305, 638, 664], "ζ = 1/2": [62, 63, 69, 71, 72, 92, 100, 106, 107, 115, 118, 128, 133, 143, 144, 175, 175, 202, 204, 242, 248, 249, 262, 268, 270, 274, 296, 307, 663, 669]}, "(0, ζ, 0)": {"ζ = 0": [0, 0, 0, 69, 79, 94, 100, 101, 105, 121, 121, 123, 138, 141, 150, 172, 177, 186, 203, 234, 248, 251, 261, 268, 276, 277, 300, 311, 617, 654], "ζ = 1/4*": [56, 67, 80, 88, 90, 98, 103, 111, 120, 120, 124, 126, 138, 138, 160, 163, 185, 191, 208, 221, 248, 251, 268, 276, 280, 282, 311, 321, 621, 647], "ζ = 1/2": [83, 83, 99, 99, 106, 106, 108, 108, 121, 121, 131, 131, 146, 146, 169, 169, 185, 185, 212, 212, 246, 246, 263, 263, 277, 277, 351, 351, 632, 632]}, "(0, 0, ζ)": {"ζ = 0": [0, 0, 0, 69, 79, 94, 100, 101, 105, 121, 121, 123, 138, 141, 150, 172, 177, 186, 203, 234, 248, 251, 261, 268, 276, 277, 300, 311, 617, 654], "ζ = 1/4*": [28, 28, 45, 66, 72, 96, 100, 105, 107, 113, 118, 136, 139, 141, 151, 172, 176, 186, 199, 234, 248, 250, 263, 267, 275, 277, 308, 331, 620, 654], "ζ = 1/2": [49, 50, 55, 57, 80, 85, 100, 103, 108, 109, 117, 137, 141, 149, 150, 172, 174, 185, 197, 235, 248, 250, 265, 268, 272, 278, 319, 345, 624, 654]}}, "density_of_states": {"bin_width_cm-1": 40, "percent_of_modes": [1, 8, 24, 17, 11, 7, 18, 6, 3, 0, 0, 0, 0, 0, 0, 4, 3]}, "mean_frequency_cm-1": 204, "mean_frequency_by_element_cm-1": {"Sr": 115, "Ca": 190, "Ga": 183, "Ge": 145, "N": 387}, "debye_temperature_of_the_mean_frequency_K": 391, "widest_gap_cm-1": 263, "branch_groups": [{"branches": 28, "range_cm-1": [0, 354], "kinetic_energy_percent": {"Ca": 21, "Ge": 21, "Sr": 21, "Ga": 21, "N": 15}}, {"branches": 2, "range_cm-1": [617, 669], "kinetic_energy_percent": {"N": 91}}], "zero_point_energy_meV_per_atom": 37.9, "vibrational_free_energy_meV_per_atom": {"50 K": 37, "100 K": 34, "200 K": 17, "298 K": -11, "600 K": -138, "1000 K": -364}, "vibrational_entropy_J_per_K_mol_atoms": {"50 K": 3.1, "100 K": 10.4, "200 K": 22.7, "298 K": 31.3, "600 K": 47.8, "1000 K": 60.3}, "isochoric_heat_capacity_J_per_K_mol_atoms": {"50 K": 6.7, "100 K": 14.4, "200 K": 20.5, "298 K": 22.5, "600 K": 24.3, "1000 K": 24.7}, "isochoric_specific_heat_at_298_K_J_per_g_K": 0.397, "mean_on_site_force_constant_N_per_m": {"Sr": 75, "Ca": 94, "Ga": 186, "Ge": 110, "N": 149}, "rms_displacement_along_one_axis_at_298_K_Å": {"Sr": 0.096, "Ca": 0.093, "Ga": 0.09, "Ge": 0.097, "N": 0.096}, "rms_displacement_along_one_axis_at_0_K_Å": {"Sr": 0.043, "Ca": 0.05, "Ga": 0.042, "Ge": 0.045, "N": 0.063}, "rms_displacement_by_axis_at_298_K_Å": {"Sr": {"a": 0.1, "b": 0.096, "c": 0.093}, "Ca": {"a": 0.085, "b": 0.099, "c": 0.094}, "Ga": {"a": 0.081, "b": 0.084, "c": 0.105}, "Ge": {"a": 0.09, "b": 0.082, "c": 0.118}, "N": {"a": 0.083, "b": 0.101, "c": 0.108}}}, "ground_state": {"method": "r²SCAN", "program": "dft", "energy_above_hull_meV_per_atom": 0, "magnetic_order": "none"}, "notes_on_the_results": {"notes": ["With so small a gap the electrons are smeared by 0.15 eV, as a metal's are, which can put some of them across it.", "The band gap in r²SCAN is too small for Born charges, so the LO–TO splitting is left out near Γ, and the top of each band of modes may be too low. So may the highest frequency, and any gap between the bands may be too wide or not be real.", "The zone's boundary is listed only where a wave doubles the cell. The softest mode there has 37% of its kinetic energy on Sr, 26% on Ga, 22% on Ge and 11% on Ca, and moves the atoms mostly along b.", "The remaining notes are on the crystal's structure and ground state.", "In r²SCAN, a gap as narrow as this crystal's is often half the real one, or less."]}, "run_times": {"this_property": ["r²SCAN single point, 83 runs: from 11 s (10 atoms, 288 k-points) to 52 s (20 atoms, 144 k-points) on 16 vCPUs (AMD EPYC), summing to 43 min.", "phonopy, phonon spectrum and thermal properties from given force constants (10 atoms): 2 s on 4 vCPUs (AMD EPYC).", "phonopy, phonon density of states from given force constants (10 atoms): 2 s on 4 vCPUs (AMD EPYC).", "phonopy, phonon dispersion from given force constants (10 atoms): 2 s on 4 vCPUs (AMD EPYC).", "Together these used 11 vCPU-hours."]}}